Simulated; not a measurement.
{"material": "amorphous SiO₂/largely crystalline HfO₂ with an oxide layer of 50% Cs and 50% Sc", "family": "dipole layers between amorphous silica and largely crystalline hafnia", "design": {"dopant": "Cs", "codopant": "Sc", "share": 50}, "added_cations_1e14_per_cm2": {"Cs": 3.63, "Sc": 3.63}, "method": "Learned potentials made this structure. NEP89 quenched the two films, and PET-MAD relaxed them, and then, with every mass set to 25 u, melted the middle of the stack at 5000 K, held it at 3200 K for 4.5 ps, cooled it to 1400 K in 9 ps and then to 100 K, and relaxed it. r²SCAN at 500 eV (PAW, Γ point, dipole correction) then relaxed it for up to 12 steps, towards 0.12 eV/Å. Atoms tagged 0 stayed where the potentials put them, and those tagged 2 moved as one body. The undoped stacks' and crystalline oxides' values were calculated beforehand in the DFT code, with the same PAW files. A threshold shift is the vacuum step of a blank, which is the same stack with a layer of HfO₂, less this stack's.", "check_against_measurements": "This method missed its check: for six elements, differences between mean shifts were 0.32 V off, where 0.25 was allowed and predicting no change gives 0.44. That supports a large change's direction, and not its size. The other quantities are unchecked. No measured shift was compared for Cs. Measured with Sc alone, in other stacks: −0.05 V for a whole film of its oxide, with fixed charge taken out (Adachi et al., ECS Transactions 11(4), 157, 2007).", "limits": "There is no silicon channel, gate metal or fixed charge, and the layer was put at the interface by hand. The potentials have no explicit long-range electrostatics. PET-MAD's energies favour large dipoles more than r²SCAN's do, so it probably exaggerates differences between layers. The slab's free faces can set its gap. The melt's height is fixed by an assumed volume for each oxide, which the added thickness mostly repeats.", "note": "This is one small glass. Its step scatters from glass to glass by 0.6 to 1.2 V, depending on the layer, so only the mean of many is a prediction. A state's shares are as the DFT code divides it among the atoms, and another division would give other shares.", "zero_of_the_shifts": "The blank only adds HfO₂ to HfO₂, which should shift nothing, yet its vacuum step lies 0.26 ± 0.05 V from that of the stack with no layer, for an unknown cause. So the zero of these shifts is unsure by about that much, and those from the blank were mostly more negative than the measured ones.", "threshold_shift_of_all_cells_V": {"mean": -1.004, "standard_error": 0.094, "cells": 127, "mean_from_the_stack_with_no_layer": -0.738}, "r2SCAN": {"vacuum_step_hafnia_less_silica_eV": -0.457, "slab_gap_eV": 4.241, "highest_filled_state_shares": {"Si": 0.0, "O": 0.95, "Hf": 0.05, "Cs": 0.0, "Sc": 0.0}, "lowest_empty_state_shares": {"Si": 0.02, "O": 0.29, "Hf": 0.06, "Cs": 0.03, "Sc": 0.61}, "threshold_shift_V": -1.848, "largest_force_left_eV_per_angstrom": 0.116, "dopants": {"Cs": {"effective_coordination_number": 6.48, "oxygen_bond_angstrom": 3.219, "share_of_its_oxygens_on_Si": 0.8, "share_of_its_oxygens_on_Hf": 0.4}, "Sc": {"effective_coordination_number": 4.97, "oxygen_bond_angstrom": 2.077, "share_of_its_oxygens_on_Si": 0.79, "share_of_its_oxygens_on_Hf": 0.36}}, "Si_O_Si_bridges": 40, "oxygens_on_one_Si": 16, "O_O_bonds": 0}, "structure_from_the_learned_potentials": {"cell_angstrom": [10.5, 10.5, 30.0], "elements": "Si O Si Si Si O O Si O O Si O O O O O Si O Si O O O O Si O Si Si O O O O Si O O O Si Si Si O O O Si Si Si Si O Si O O O O O O Si O O Si O O O O O O O O O Si O O Si O O Hf Hf O O O O Hf O Hf O O O O O O O Hf O O O O Hf Hf O O O Hf Hf O O Hf Hf O O O Hf O O O O O O O Hf Hf O Hf O O O O O O O O Hf O Hf O Hf Hf O O Hf O Hf O Hf O Hf Hf O O Cs O Sc Cs O O O Sc O Cs O Cs Sc O Sc", "tags": "0001010000011000011101010110001101000011101101101010110000110100111010112122212111221112112122221221222122112211222122111122111212112112212211111111111111111111", "positions_angstrom": [[4.517, 4.554, 6.425], [3.075, 4.313, 7.118], [4.161, 9.939, 6.442], [9.436, 8.914, 13.179], [8.043, 7.101, 6.508], [4.298, 0.726, 10.449], [4.951, 3.144, 5.768], [3.866, 0.668, 8.923], [1.1, 3.578, 8.785], [8.564, 9.489, 8.874], [5.426, 1.963, 6.785], [8.535, 9.128, 11.785], [10.228, 1.539, 11.609], [9.339, 2.092, 8.513], [1.422, 2.11, 6.678], [8.844, 5.83, 5.911], [1.598, 0.598, 7.258], [8.548, 8.972, 14.56], [3.826, 0.487, 12.027], [9.537, 7.346, 10.157], [9.036, 8.365, 6.57], [5.82, 5.163, 12.268], [6.899, 2.22, 7.351], [3.688, 7.312, 16.866], [2.257, 0.732, 8.737], [4.766, 5.679, 11.142], [9.283, 8.92, 10.283], [7.51, 6.721, 8.005], [4.508, 1.939, 8.139], [8.569, 0.456, 6.616], [1.264, 5.718, 11.969], [8.69, 8.433, 16.122], [5.689, 4.797, 7.532], [2.916, 4.962, 13.684], [2.621, 10.382, 6.223], [6.006, 6.187, 8.304], [9.541, 4.578, 6.627], [8.461, 1.982, 7.132], [3.17, 7.952, 13.842], [5.694, 5.88, 9.838], [0.183, 9.74, 10.544], [9.264, 9.726, 7.406], [6.633, 6.072, 13.35], [2.405, 4.556, 12.221], [1.624, 3.633, 7.232], [2.192, 0.29, 11.952], [0.614, 0.176, 11.8], [5.227, 0.574, 5.97], [5.856, 7.508, 13.41], [0.638, 4.596, 6.367], [1.555, 3.173, 12.146], [5.017, 7.252, 7.583], [0.471, 4.998, 17.787], [4.387, 8.032, 12.823], [9.304, 4.631, 8.26], [4.519, 5.859, 5.434], [5.155, 7.275, 5.957], [0.322, 10.137, 7.451], [4.573, 9.554, 12.355], [4.115, 7.101, 11.509], [6.736, 7.377, 5.573], [7.766, 4.25, 16.862], [4.384, 8.617, 5.535], [4.37, 9.854, 8.081], [7.426, 8.889, 17.021], [9.798, 3.868, 10.728], [10.44, 3.063, 12.088], [8.979, 3.137, 6.11], [3.58, 4.575, 11.064], [10.008, 3.449, 9.145], [4.376, 1.572, 12.999], [9.635, 3.626, 13.351], [3.678, 2.893, 23.046], [2.109, 6.49, 20.404], [8.921, 1.482, 22.561], [3.68, 1.521, 24.52], [1.931, 4.011, 22.744], [3.693, 6.825, 18.481], [0.179, 2.897, 23.041], [0.19, 0.162, 20.717], [5.39, 1.572, 20.409], [1.426, 7.662, 18.698], [5.426, 1.483, 22.56], [3.676, 6.781, 24.491], [7.207, 2.677, 20.861], [0.203, 7.936, 20.933], [7.239, 7.58, 20.751], [1.933, 9.268, 22.732], [5.212, 6.67, 20.127], [5.701, 2.456, 18.649], [7.178, 4.342, 24.565], [8.985, 10.292, 18.885], [3.675, 4.339, 24.566], [0.182, 8.151, 23.012], [5.426, 5.489, 24.13], [8.927, 4.008, 22.749], [10.199, 8.732, 16.68], [3.684, 9.577, 24.55], [8.931, 0.227, 24.138], [0.416, 6.704, 16.917], [5.426, 4.009, 22.754], [0.18, 4.342, 24.559], [7.181, 8.148, 23.016], [7.284, 3.673, 18.716], [0.178, 6.781, 24.484], [5.424, 6.736, 22.538], [3.908, 0.246, 19.948], [9.147, 6.512, 20.516], [5.436, 9.266, 22.735], [1.931, 6.741, 22.534], [3.615, 8.939, 16.969], [2.299, 6.776, 16.158], [7.176, 1.523, 24.522], [0.183, 9.579, 24.55], [0.18, 1.522, 24.511], [0.127, 9.204, 19.291], [3.682, 8.149, 23.014], [7.176, 6.782, 24.493], [8.877, 1.212, 20.437], [3.503, 8.039, 20.817], [8.993, 2.447, 18.801], [1.601, 2.578, 18.853], [8.922, 6.738, 22.535], [7.185, 9.578, 24.555], [6.995, 0.117, 20.337], [3.73, 5.419, 20.588], [1.766, 10.298, 18.789], [1.93, 5.489, 24.123], [8.645, 6.779, 16.17], [7.176, 2.895, 23.047], [3.65, 2.535, 20.953], [7.389, 8.999, 19.133], [8.928, 5.489, 24.125], [9.078, 7.685, 18.902], [8.644, 4.816, 19.725], [5.433, 0.227, 24.139], [1.934, 1.485, 22.559], [0.017, 3.763, 19.28], [8.931, 9.266, 22.733], [1.934, 0.227, 24.136], [5.456, 8.513, 19.079], [1.986, 1.344, 20.335], [3.408, 9.067, 18.97], [0.101, 2.624, 20.974], [0.461, 5.367, 20.523], [3.53, 3.916, 17.058], [6.793, 5.316, 14.765], [1.756, 6.572, 13.965], [5.558, 10.426, 15.205], [10.387, 7.617, 13.046], [10.5, 10.157, 13.238], [8.22, 6.046, 12.933], [9.846, 6.198, 11.67], [0.193, 5.792, 15.093], [0.965, 0.839, 15.984], [4.993, 6.688, 16.218], [6.682, 2.389, 11.297], [6.764, 6.023, 16.741], [6.223, 5.532, 18.762], [8.897, 4.973, 14.779]]}, "structure_after_r2SCAN": {"cell_angstrom": [10.5, 10.5, 30.0], "elements": "Si O Si Si Si O O Si O O Si O O O O O Si O Si O O O O Si O Si Si O O O O Si O O O Si Si Si O O O Si Si Si Si O Si O O O O O O Si O O Si O O O O O O O O O Si O O Si O O Hf Hf O O O O Hf O Hf O O O O O O O Hf O O O O Hf Hf O O O Hf Hf O O Hf Hf O O O Hf O O O O O O O Hf Hf O Hf O O O O O O O O Hf O Hf O Hf Hf O O Hf O Hf O Hf O Hf Hf O O Cs O Sc Cs O O O Sc O Cs O Cs Sc O Sc", "tags": "0001010000011000011101010110001101000011101101101010110000110100111010112122212111221112112122221221222122112211222122111122111212112112212211111111111111111111", "positions_angstrom": [[4.517, 4.554, 6.425], [3.075, 4.313, 7.118], [4.161, 9.939, 6.442], [9.45, 8.813, 13.036], [8.043, 7.101, 6.508], [4.303, 0.731, 10.451], [4.951, 3.144, 5.768], [3.866, 0.668, 8.923], [1.1, 3.578, 8.785], [8.564, 9.489, 8.874], [5.426, 1.963, 6.785], [8.531, 9.029, 11.667], [10.313, 1.418, 11.366], [9.339, 2.092, 8.513], [1.422, 2.11, 6.678], [8.844, 5.83, 5.911], [1.598, 0.598, 7.258], [8.543, 8.81, 14.39], [3.845, 0.356, 12.004], [9.529, 7.246, 10.009], [9.036, 8.365, 6.57], [5.79, 4.995, 12.158], [6.899, 2.22, 7.351], [3.708, 7.0, 16.546], [2.257, 0.732, 8.737], [4.74, 5.567, 11.065], [9.304, 8.811, 10.199], [7.51, 6.721, 8.005], [4.508, 1.939, 8.139], [8.569, 0.456, 6.616], [1.285, 5.602, 11.769], [8.697, 8.177, 15.908], [5.689, 4.797, 7.532], [2.973, 4.875, 13.47], [2.621, 10.382, 6.223], [6.006, 6.187, 8.304], [9.541, 4.578, 6.627], [8.461, 1.982, 7.132], [3.208, 7.915, 13.752], [5.716, 5.89, 9.826], [0.245, 9.558, 10.45], [9.264, 9.726, 7.406], [6.676, 5.917, 13.17], [2.408, 4.443, 12.041], [1.624, 3.633, 7.232], [2.22, 0.113, 11.896], [0.646, 0.048, 11.662], [5.227, 0.574, 5.97], [5.912, 7.363, 13.259], [0.638, 4.596, 6.367], [1.553, 3.064, 12.059], [5.017, 7.252, 7.583], [0.374, 4.64, 17.332], [4.437, 7.931, 12.74], [9.304, 4.631, 8.26], [4.519, 5.859, 5.434], [5.155, 7.275, 5.957], [0.322, 10.137, 7.451], [4.657, 9.444, 12.227], [4.067, 6.968, 11.47], [6.736, 7.377, 5.573], [7.823, 4.013, 16.543], [4.384, 8.617, 5.535], [4.37, 9.854, 8.081], [7.356, 8.494, 16.751], [9.783, 3.803, 10.723], [10.445, 2.896, 12.006], [8.979, 3.137, 6.11], [3.578, 4.451, 10.876], [10.008, 3.449, 9.145], [4.312, 1.393, 13.073], [9.585, 3.285, 13.283], [3.64, 2.557, 22.668], [2.088, 6.147, 20.053], [8.883, 1.146, 22.183], [3.642, 1.184, 24.143], [1.892, 3.675, 22.366], [3.678, 6.503, 18.146], [0.141, 2.56, 22.664], [0.153, -0.157, 20.328], [5.356, 1.266, 20.027], [1.4, 7.322, 18.35], [5.388, 1.146, 22.182], [3.637, 6.444, 24.114], [7.157, 2.378, 20.465], [0.17, 7.601, 20.554], [7.22, 7.234, 20.417], [1.895, 8.931, 22.354], [5.176, 6.322, 19.807], [5.703, 2.082, 18.219], [7.14, 4.005, 24.187], [8.911, 9.946, 18.565], [3.636, 4.002, 24.188], [0.143, 7.815, 22.634], [5.388, 5.153, 23.752], [8.888, 3.672, 22.372], [10.195, 8.505, 16.472], [3.646, 9.241, 24.172], [8.893, -0.11, 23.76], [0.402, 6.415, 16.636], [5.388, 3.672, 22.376], [0.142, 4.005, 24.181], [7.143, 7.811, 22.639], [7.26, 3.347, 18.359], [0.139, 6.444, 24.106], [5.386, 6.4, 22.16], [3.895, -0.072, 19.583], [9.144, 6.157, 20.152], [5.397, 8.929, 22.357], [1.892, 6.404, 22.156], [3.682, 8.629, 16.655], [2.29, 6.517, 15.867], [7.137, 1.187, 24.144], [0.144, 9.242, 24.172], [0.142, 1.186, 24.134], [0.087, 8.89, 18.906], [3.644, 7.812, 22.636], [7.137, 6.445, 24.115], [8.842, 0.889, 20.064], [3.471, 7.702, 20.465], [8.951, 2.105, 18.412], [1.596, 2.261, 18.457], [8.884, 6.401, 22.157], [7.147, 9.242, 24.178], [6.941, -0.198, 20.017], [3.701, 5.076, 20.253], [1.753, 9.962, 18.44], [1.892, 5.153, 23.745], [8.709, 6.528, 15.891], [7.137, 2.558, 22.669], [3.616, 2.212, 20.569], [7.338, 8.656, 18.869], [8.89, 5.152, 23.747], [9.04, 7.326, 18.548], [8.628, 4.465, 19.369], [5.395, -0.11, 23.761], [1.896, 1.148, 22.181], [-0.012, 3.411, 18.865], [8.892, 8.93, 22.355], [1.895, -0.11, 23.758], [5.427, 8.168, 18.772], [1.957, 1.033, 19.951], [3.394, 8.74, 18.655], [0.07, 2.3, 20.577], [0.45, 5.022, 20.084], [3.465, 3.551, 16.392], [6.848, 5.11, 14.547], [1.783, 6.475, 13.747], [5.772, 10.507, 15.238], [10.433, 7.55, 12.868], [10.462, 10.096, 13.091], [8.238, 5.89, 12.702], [9.863, 6.106, 11.526], [0.217, 5.591, 14.742], [1.73, 0.113, 15.452], [4.974, 6.315, 15.894], [6.778, 2.196, 11.446], [6.772, 5.821, 16.504], [6.205, 5.199, 18.44], [8.912, 4.688, 14.672]]}, "run_times": ["melt and quench of 2 cells with the learned potential PET-MAD, 64 runs (160 atoms): 2,066 to 4,854 s each on 4 vCPUs (AMD EPYC, Intel Xeon).", "r²SCAN relaxation, 127 runs (160 atoms): 124 to 1,353 s each on 16 vCPUs (AMD EPYC, Intel Xeon).", "HSE06 single point, 4 runs (160 atoms): 469 to 1,361 s each on 16 vCPUs (AMD EPYC, Intel Xeon)."]}